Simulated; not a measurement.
{"material": "amorphous Ba₀.₉Sc₀.₁O₁.₀₅ on 4H-SiC", "family": "amorphous insulators on GaN and silicon carbide", "design": {"channel": "4H-SiC", "host": "Ba", "guest": "Sc", "share": 0.1, "nitrogen": 0}, "what": "one periodic stack of amorphous Ba₀.₉Sc₀.₁O₁.₀₅ and 4H-SiC(0001), with two interfaces", "formula": "Ba37Sc4C120H24O55Si120", "method": "Quenched from the melt with the learned potential PET-MAD, and partly relaxed in r²SCAN with the channel's inner planes held. The barriers use this stack's line-up, HSE06 edges for the channel, and dielectric-dependent PBE0 edges for the vibrating glass. The channel is two mirrored halves, whose backs are capped with hydrogen and face each other across a gap.", "check_against_measurements": {"summary": "Barriers for holes were compared with 18 photoemission values from three groups, mostly of simple oxides on GaN. A change of insulator within one group's values was 0.63 eV off, against 1.03 eV for predicting no change, but among the metal oxides alone it was hardly better than predicting no change. Barriers for electrons failed the same check (1.6 eV off, no better than no change), and oxynitrides, the interface's own dipole and the other properties are unchecked.", "properties": {"barrier for holes": {"bar": "missed, with an error in a change of 0.63 eV, where 0.5 was allowed and predicting no change gives 1.03", "least_change_taken_as_resolved": "0.65 eV"}}, "failed": {"barrier for electrons": "an error in a change of 1.63 eV, against a bar of 0.50 and 1.60 for predicting no change"}}, "known_limit": "Against 12 measured cases on GaN and SiC, ten of this method's conduction edges were within about 0.8 eV, as often high as low. MgO's was about 3 eV too low, and that of an oxide of Al and Ti 1.5 eV too high. So a change in the barrier for electrons between insulators was no better than predicting none.", "caveats": ["By our own rule, a cell is partly crystallised if its cations' strongest Bragg peak is over half a perfect crystal's. Glassy ones have 0.15 to 0.4 of it, and some lie between.", "The hybrid's gaps of these glasses can miss those of real films by about 2 eV either way. Silica's is 9.9 eV against a measured 8.9 (Afanas'ev and Stesmans, 2000), and MgO's barriers on GaN are 2.3 eV for holes and 0.1 for electrons, against a measured 1.2 and 2.8 (Supardan and colleagues, 2019)."], "quench_ps": 13.8, "partly_crystallised": false, "strongest_bragg_peak_of_the_cations": 0.22, "barriers_ev": {"electrons": -0.701, "holes": 1.318}, "r2scan_gap_at_one_k_point_ev": 1.114, "largest_force_left_ev_angstrom": 0.25, "structure_from_learned_potential": {"lattice_angstrom": [[9.228, 5.328, 0.0], [-9.228, 5.328, 0.0], [0.0, 0.0, 55.538]], "sites_fractional": [["Si", 0.0005, 0.5023, 0.4865], ["Si", 0.1657, 0.8367, 0.494], ["Si", 0.9986, 0.001, 0.4848], ["Si", 0.1693, 0.3404, 0.4944], ["Si", 0.338, 0.6717, 0.4944], ["Si", 0.3312, 0.1642, 0.4938], ["Si", 0.4992, 0.499, 0.4963], ["Si", 0.6677, 0.8366, 0.4955], ["Si", 0.4999, 0.0009, 0.4942], ["Si", 0.6676, 0.3313, 0.4959], ["Si", 0.831, 0.67, 0.495], ["Si", 0.8363, 0.1692, 0.4951], ["C", 0.1685, 0.6704, 0.4822], ["C", 0.332, 0.9994, 0.482], ["C", 0.1665, 0.1706, 0.4819], ["C", 0.3354, 0.503, 0.4829], ["C", 0.5025, 0.8359, 0.4824], ["C", 0.5005, 0.3328, 0.4835], ["C", 0.6651, 0.6675, 0.4833], ["C", 0.8321, 0.0021, 0.4818], ["C", 0.6692, 0.1677, 0.483], ["C", 0.8321, 0.5021, 0.4828], ["C", 0.9991, 0.833, 0.4818], ["C", 0.001, 0.335, 0.482], ["Si", 0.1684, 0.6682, 0.4476], ["Si", 0.3338, 0.0002, 0.4483], ["Si", 0.1681, 0.1686, 0.4474], ["Si", 0.3347, 0.5011, 0.4488], ["Si", 0.5007, 0.8333, 0.4486], ["Si", 0.5005, 0.3332, 0.4491], ["Si", 0.6652, 0.6663, 0.4491], ["Si", 0.8312, 0.9998, 0.4475], ["Si", 0.6666, 0.1668, 0.4489], ["Si", 0.8314, 0.4997, 0.4479], ["Si", 0.9997, 0.8323, 0.4474], ["Si", 1.0, 0.333, 0.4476], ["C", 0.1667, 0.5, 0.4369], ["C", 0.3333, 0.8333, 0.4369], ["C", 0.1667, 1.0, 0.4369], ["C", 0.3333, 0.3333, 0.4369], ["C", 0.5, 0.6667, 0.4369], ["C", 0.5, 0.1667, 0.4369], ["C", 0.6667, 0.5, 0.4369], ["C", 0.8333, 0.8333, 0.4369], ["C", 0.6667, 1.0, 0.4369], ["C", 0.8333, 0.3333, 0.4369], ["C", 0.0, 0.6667, 0.4369], ["C", 0.0, 0.1667, 0.4369], ["Si", 0.1667, 0.5, 0.4028], ["Si", 0.3333, 0.8333, 0.4028], ["Si", 0.1667, 1.0, 0.4028], ["Si", 0.3333, 0.3333, 0.4028], ["Si", 0.5, 0.6667, 0.4028], ["Si", 0.5, 0.1667, 0.4028], ["Si", 0.6667, 0.5, 0.4028], ["Si", 0.8333, 0.8333, 0.4028], ["Si", 0.6667, 1.0, 0.4028], ["Si", 0.8333, 0.3333, 0.4028], ["Si", 0.0, 0.6667, 0.4028], ["Si", 0.0, 0.1667, 0.4028], ["C", 0.1667, 0.6667, 0.3914], ["C", 0.3333, 0.0, 0.3914], ["C", 0.1667, 0.1667, 0.3914], ["C", 0.3333, 0.5, 0.3914], ["C", 0.5, 0.8333, 0.3914], ["C", 0.5, 0.3333, 0.3914], ["C", 0.6667, 0.6667, 0.3914], ["C", 0.8333, 0.0, 0.3914], ["C", 0.6667, 0.1667, 0.3914], ["C", 0.8333, 0.5, 0.3914], ["C", 0.0, 0.8333, 0.3914], ["C", 0.0, 0.3333, 0.3914], ["Si", 0.1667, 0.6667, 0.3574], ["Si", 0.3333, 0.0, 0.3574], ["Si", 0.1667, 0.1667, 0.3574], ["Si", 0.3333, 0.5, 0.3574], ["Si", 0.5, 0.8333, 0.3574], ["Si", 0.5, 0.3333, 0.3574], ["Si", 0.6667, 0.6667, 0.3574], ["Si", 0.8333, 0.0, 0.3574], ["Si", 0.6667, 0.1667, 0.3574], ["Si", 0.8333, 0.5, 0.3574], ["Si", 0.0, 0.8333, 0.3574], ["Si", 0.0, 0.3333, 0.3574], ["C", 1.0, 0.5, 0.3462], ["C", 0.1667, 0.8333, 0.3462], ["C", 0.0, 0.0, 0.3462], ["C", 0.1667, 0.3333, 0.3462], ["C", 0.3333, 0.6667, 0.3462], ["C", 0.3333, 0.1667, 0.3462], ["C", 0.5, 0.5, 0.3462], ["C", 0.6667, 0.8333, 0.3462], ["C", 0.5, 1.0, 0.3462], ["C", 0.6667, 0.3333, 0.3462], ["C", 0.8333, 0.6667, 0.3462], ["C", 0.8333, 0.1667, 0.3462], ["Si", 1.0, 0.5, 0.3121], ["Si", 0.1667, 0.8333, 0.3121], ["Si", 0.0, 0.0, 0.3121], ["Si", 0.1667, 0.3333, 0.3121], ["Si", 0.3333, 0.6667, 0.3121], ["Si", 0.3333, 0.1667, 0.3121], ["Si", 0.5, 0.5, 0.3121], ["Si", 0.6667, 0.8333, 0.3121], ["Si", 0.5, 1.0, 0.3121], ["Si", 0.6667, 0.3333, 0.3121], ["Si", 0.8333, 0.6667, 0.3121], ["Si", 0.8333, 0.1667, 0.3121], ["C", 0.1667, 0.6667, 0.3007], ["C", 0.3333, 0.0, 0.3007], ["C", 0.1667, 0.1667, 0.3007], ["C", 0.3333, 0.5, 0.3007], ["C", 0.5, 0.8333, 0.3007], ["C", 0.5, 0.3333, 0.3007], ["C", 0.6667, 0.6667, 0.3007], ["C", 0.8333, 0.0, 0.3007], ["C", 0.6667, 0.1667, 0.3007], ["C", 0.8333, 0.5, 0.3007], ["C", 0.0, 0.8333, 0.3007], ["C", 0.0, 0.3333, 0.3007], ["H", 0.1667, 0.6667, 0.2815], ["H", 0.3333, 0.0, 0.2815], ["H", 0.1667, 0.1667, 0.2815], ["H", 0.3333, 0.5, 0.2815], ["H", 0.5, 0.8333, 0.2815], ["H", 0.5, 0.3333, 0.2815], ["H", 0.6667, 0.6667, 0.2815], ["H", 0.8333, 0.0, 0.2815], ["H", 0.6667, 0.1667, 0.2815], ["H", 0.8333, 0.5, 0.2815], ["H", 0.0, 0.8333, 0.2815], ["H", 0.0, 0.3333, 0.2815], ["Si", 0.9999, 0.5039, 0.998], ["Si", 0.1742, 0.8408, 0.998], ["Si", 0.9946, 0.9948, 0.9973], ["Si", 0.1712, 0.342, 0.999], ["Si", 0.3345, 0.6711, 0.0063], ["Si", 0.3307, 0.17, 0.9979], ["Si", 0.5033, 0.5024, 0.0089], ["Si", 0.6598, 0.824, 0.9984], ["Si", 0.5057, 0.0044, 0.9981], ["Si", 0.6691, 0.3329, 0.9981], ["Si", 0.8284, 0.6602, 0.9998], ["Si", 0.8381, 0.1697, 0.998], ["C", 0.1672, 0.6697, 0.0108], ["C", 0.3383, 0.0064, 0.0103], ["C", 0.1636, 0.1679, 0.0098], ["C", 0.3362, 0.5043, 0.0128], ["C", 0.5015, 0.8363, 0.0114], ["C", 0.5001, 0.3333, 0.0109], ["C", 0.6686, 0.6687, 0.013], ["C", 0.8288, 0.9958, 0.0096], ["C", 0.67, 0.1684, 0.0105], ["C", 0.8326, 0.4978, 0.0112], ["C", 0.0004, 0.8312, 0.0099], ["C", 0.0031, 0.3379, 0.0104], ["Si", 0.1658, 0.6674, 0.0455], ["Si", 0.3339, 0.0015, 0.0444], ["Si", 0.1647, 0.1655, 0.0443], ["Si", 0.3326, 0.5001, 0.0471], ["Si", 0.5011, 0.8354, 0.0457], ["Si", 0.5003, 0.3318, 0.0458], ["Si", 0.6687, 0.6686, 0.0466], ["Si", 0.8329, 0.9996, 0.0442], ["Si", 0.6679, 0.1675, 0.0445], ["Si", 0.8335, 0.4988, 0.0449], ["Si", 0.0006, 0.8335, 0.0443], ["Si", 0.9993, 0.3331, 0.0445], ["C", 0.1667, 0.5, 0.0566], ["C", 0.3333, 0.8333, 0.0566], ["C", 0.1667, 1.0, 0.0566], ["C", 0.3333, 0.3333, 0.0566], ["C", 0.5, 0.6667, 0.0566], ["C", 0.5, 0.1667, 0.0566], ["C", 0.6667, 0.5, 0.0566], ["C", 0.8333, 0.8333, 0.0566], ["C", 0.6667, 1.0, 0.0566], ["C", 0.8333, 0.3333, 0.0566], ["C", 0.0, 0.6667, 0.0566], ["C", 0.0, 0.1667, 0.0566], ["Si", 0.1667, 0.5, 0.0907], ["Si", 0.3333, 0.8333, 0.0907], ["Si", 0.1667, 1.0, 0.0907], ["Si", 0.3333, 0.3333, 0.0907], ["Si", 0.5, 0.6667, 0.0907], ["Si", 0.5, 0.1667, 0.0907], ["Si", 0.6667, 0.5, 0.0907], ["Si", 0.8333, 0.8333, 0.0907], ["Si", 0.6667, 1.0, 0.0907], ["Si", 0.8333, 0.3333, 0.0907], ["Si", 0.0, 0.6667, 0.0907], ["Si", 0.0, 0.1667, 0.0907], ["C", 0.1667, 0.6667, 0.102], ["C", 0.3333, 0.0, 0.102], ["C", 0.1667, 0.1667, 0.102], ["C", 0.3333, 0.5, 0.102], ["C", 0.5, 0.8333, 0.102], ["C", 0.5, 0.3333, 0.102], ["C", 0.6667, 0.6667, 0.102], ["C", 0.8333, 0.0, 0.102], ["C", 0.6667, 0.1667, 0.102], ["C", 0.8333, 0.5, 0.102], ["C", 0.0, 0.8333, 0.102], ["C", 0.0, 0.3333, 0.102], ["Si", 0.1667, 0.6667, 0.136], ["Si", 0.3333, 0.0, 0.136], ["Si", 0.1667, 0.1667, 0.136], ["Si", 0.3333, 0.5, 0.136], ["Si", 0.5, 0.8333, 0.136], ["Si", 0.5, 0.3333, 0.136], ["Si", 0.6667, 0.6667, 0.136], ["Si", 0.8333, 0.0, 0.136], ["Si", 0.6667, 0.1667, 0.136], ["Si", 0.8333, 0.5, 0.136], ["Si", 0.0, 0.8333, 0.136], ["Si", 0.0, 0.3333, 0.136], ["C", 1.0, 0.5, 0.1472], ["C", 0.1667, 0.8333, 0.1472], ["C", 0.0, 0.0, 0.1472], ["C", 0.1667, 0.3333, 0.1472], ["C", 0.3333, 0.6667, 0.1472], ["C", 0.3333, 0.1667, 0.1472], ["C", 0.5, 0.5, 0.1472], ["C", 0.6667, 0.8333, 0.1472], ["C", 0.5, 1.0, 0.1472], ["C", 0.6667, 0.3333, 0.1472], ["C", 0.8333, 0.6667, 0.1472], ["C", 0.8333, 0.1667, 0.1472], ["Si", 1.0, 0.5, 0.1813], ["Si", 0.1667, 0.8333, 0.1813], ["Si", 0.0, 0.0, 0.1813], ["Si", 0.1667, 0.3333, 0.1813], ["Si", 0.3333, 0.6667, 0.1813], ["Si", 0.3333, 0.1667, 0.1813], ["Si", 0.5, 0.5, 0.1813], ["Si", 0.6667, 0.8333, 0.1813], ["Si", 0.5, 1.0, 0.1813], ["Si", 0.6667, 0.3333, 0.1813], ["Si", 0.8333, 0.6667, 0.1813], ["Si", 0.8333, 0.1667, 0.1813], ["C", 0.1667, 0.6667, 0.1927], ["C", 0.3333, 0.0, 0.1927], ["C", 0.1667, 0.1667, 0.1927], ["C", 0.3333, 0.5, 0.1927], ["C", 0.5, 0.8333, 0.1927], ["C", 0.5, 0.3333, 0.1927], ["C", 0.6667, 0.6667, 0.1927], ["C", 0.8333, 0.0, 0.1927], ["C", 0.6667, 0.1667, 0.1927], ["C", 0.8333, 0.5, 0.1927], ["C", 0.0, 0.8333, 0.1927], ["C", 0.0, 0.3333, 0.1927], ["H", 0.1667, 0.6667, 0.212], ["H", 0.3333, 0.0, 0.212], ["H", 0.1667, 0.1667, 0.212], ["H", 0.3333, 0.5, 0.212], ["H", 0.5, 0.8333, 0.212], ["H", 0.5, 0.3333, 0.212], ["H", 0.6667, 0.6667, 0.212], ["H", 0.8333, 0.0, 0.212], ["H", 0.6667, 0.1667, 0.212], ["H", 0.8333, 0.5, 0.212], ["H", 0.0, 0.8333, 0.212], ["H", 0.0, 0.3333, 0.212], ["Ba", 0.1261, 0.2045, 0.9418], ["O", 0.4892, 0.9987, 0.5231], ["Ba", 0.8471, 0.368, 0.938], ["Ba", 0.4733, 0.2515, 0.5546], ["Ba", 0.6828, 0.0735, 0.5574], ["O", 0.0039, 0.5264, 0.9696], ["Ba", 0.2365, 0.4129, 0.7262], ["Sc", 0.7993, 0.3939, 0.8368], ["O", 0.0692, 0.4758, 0.6408], ["Ba", 0.6281, 0.0914, 0.6499], ["O", 0.7567, 0.3689, 0.7264], ["O", 0.8673, 0.4006, 0.8716], ["Ba", 0.5586, 0.2986, 0.8875], ["O", 0.3026, 0.1492, 0.5223], ["Ba", 0.5242, 0.7754, 0.6933], ["O", 0.6865, 0.8596, 0.5241], ["O", 0.4305, 0.7524, 0.6476], ["Ba", 0.0675, 0.0949, 0.5426], ["O", 0.9712, 0.7112, 0.6957], ["O", 0.7432, 0.8051, 0.6398], ["O", 0.8051, 0.9005, 0.7185], ["Ba", 0.7069, 0.9785, 0.9406], ["Sc", 0.5449, 0.6988, 0.6254], ["Ba", 0.9015, 0.4313, 0.7658], ["O", 0.8314, 0.111, 0.8507], ["O", 0.041, 0.2913, 0.7612], ["O", 0.2488, 0.6302, 0.7046], ["Ba", 0.1782, 0.8112, 0.7258], ["Ba", 0.3112, 0.8153, 0.6051], ["O", 0.6818, 0.336, 0.5248], ["O", 0.153, 0.8296, 0.5229], ["O", 0.4045, 0.9968, 0.5701], ["Ba", 0.6249, 0.0541, 0.8257], ["O", 0.5761, 0.0383, 0.6945], ["O", 0.8422, 0.3005, 0.5853], ["O", 0.8426, 0.6776, 0.5235], ["O", 0.5963, 0.2402, 0.843], ["Ba", 0.1132, 0.1058, 0.8823], ["O", 0.2121, 0.3901, 0.9715], ["O", 0.6551, 0.329, 0.9693], ["O", 0.5195, 0.9955, 0.9694], ["O", 0.1976, 0.6763, 0.5666], ["Ba", 0.6927, 0.581, 0.6665], ["Ba", 0.2979, 0.5095, 0.5575], ["Ba", 0.672, 0.687, 0.5561], ["Ba", 0.02, 0.023, 0.6827], ["O", 0.9535, 0.1833, 0.9056], ["O", 0.7258, 0.5144, 0.916], ["O", 0.7092, 0.3587, 0.6589], ["Ba", 0.7849, 0.13, 0.7239], ["Ba", 0.8758, 0.6521, 0.8795], ["Ba", 0.5013, 0.237, 0.7029], ["Sc", 0.8228, 0.1998, 0.8825], ["Ba", 0.9397, 0.4498, 0.6861], ["Ba", 0.7731, 0.6464, 0.7285], ["Ba", 0.0087, 0.7909, 0.8032], ["O", 0.3332, 0.6853, 0.5232], ["O", 0.8509, 0.1784, 0.9689], ["O", 0.3884, 0.0339, 0.64], ["O", 0.9858, 0.9828, 0.9682], ["O", 0.9909, 0.7146, 0.76], ["O", 0.513, 0.5107, 0.7027], ["O", 0.9857, 0.9995, 0.7945], ["Ba", 0.9524, 0.8858, 0.611], ["O", 0.8451, 0.6595, 0.5826], ["Ba", 0.863, 0.4982, 0.6174], ["O", 0.1259, 0.1724, 0.6418], ["O", 0.6477, 0.1339, 0.9045], ["O", 0.1631, 0.3366, 0.523], ["O", 0.7879, 0.6386, 0.9718], ["O", 0.8505, 0.5954, 0.8321], ["O", 0.6246, 0.7804, 0.9705], ["Ba", 0.0204, 0.2231, 0.8099], ["O", 0.8594, 0.1704, 0.5235], ["O", 0.5178, 0.7332, 0.5909], ["O", 0.8264, 0.2967, 0.807], ["Ba", 0.9786, 0.765, 0.943], ["O", 0.1923, 0.85, 0.9693], ["Ba", 0.0275, 0.0421, 0.7498], ["Ba", 0.3752, 0.0399, 0.9387], ["Ba", 0.5501, 0.4789, 0.9497], ["O", 0.2233, 0.0708, 0.7157], ["O", 0.4736, 0.4934, 0.6356], ["Ba", 0.2524, 0.4445, 0.6628], ["Sc", 0.3105, 0.8435, 0.5441], ["O", 0.0248, 0.2557, 0.7], ["O", 0.4936, 0.4945, 0.5255], ["O", 0.2031, 0.2332, 0.5781], ["O", 0.0417, 0.8792, 0.8994], ["O", 0.3259, 0.22, 0.9101], ["Ba", 0.0423, 0.2926, 0.6087], ["Ba", 0.2125, 0.8005, 0.6625], ["O", 0.3385, 0.1899, 0.9691], ["Ba", 0.9325, 0.5433, 0.5518], ["Ba", 0.3519, 0.2246, 0.6212], ["O", 0.0549, 0.7618, 0.6289]]}, "structure_after_r2scan": {"lattice_angstrom": [[9.228, 5.328, 0.0], [-9.228, 5.328, 0.0], [0.0, 0.0, 55.538]], "sites_fractional": [["Si", 0.0003, 0.5009, 0.4865], ["Si", 0.1659, 0.8359, 0.494], ["Si", 0.998, 0.9997, 0.4855], ["Si", 0.1676, 0.3383, 0.4941], ["Si", 0.3376, 0.6691, 0.4943], ["Si", 0.3297, 0.1629, 0.4938], ["Si", 0.4985, 0.4972, 0.4961], ["Si", 0.6684, 0.8341, 0.4956], ["Si", 0.4983, 0.9992, 0.4944], ["Si", 0.6655, 0.3297, 0.4956], ["Si", 0.8324, 0.6673, 0.495], ["Si", 0.8342, 0.1682, 0.495], ["C", 0.1683, 0.6691, 0.4822], ["C", 0.3319, 0.9988, 0.482], ["C", 0.1657, 0.1692, 0.4817], ["C", 0.3347, 0.5012, 0.4828], ["C", 0.5025, 0.8347, 0.4827], ["C", 0.4991, 0.3315, 0.4834], ["C", 0.6657, 0.6656, 0.4835], ["C", 0.8317, 0.0009, 0.4819], ["C", 0.667, 0.1658, 0.483], ["C", 0.8316, 0.4998, 0.4826], ["C", 0.9989, 0.8322, 0.4819], ["C", 0.9998, 0.3335, 0.4818], ["Si", 0.1683, 0.6678, 0.4477], ["Si", 0.3338, 0.0001, 0.4484], ["Si", 0.1677, 0.1681, 0.4474], ["Si", 0.3345, 0.5008, 0.4488], ["Si", 0.5009, 0.8331, 0.4489], ["Si", 0.5001, 0.3326, 0.4491], ["Si", 0.6654, 0.6661, 0.4492], ["Si", 0.8312, 0.9996, 0.4476], ["Si", 0.6661, 0.1662, 0.449], ["Si", 0.8314, 0.4992, 0.4479], ["Si", 0.9996, 0.8325, 0.4475], ["Si", 0.9997, 0.3329, 0.4476], ["C", 0.1667, 0.5, 0.4369], ["C", 0.3333, 0.8333, 0.4369], ["C", 0.1667, 1.0, 0.4369], ["C", 0.3333, 0.3333, 0.4369], ["C", 0.5, 0.6667, 0.4369], ["C", 0.5, 0.1667, 0.4369], ["C", 0.6667, 0.5, 0.4369], ["C", 0.8333, 0.8333, 0.4369], ["C", 0.6667, 1.0, 0.4369], ["C", 0.8333, 0.3333, 0.4369], ["C", 0.0, 0.6667, 0.4369], ["C", 0.0, 0.1667, 0.4369], ["Si", 0.1667, 0.5, 0.4028], ["Si", 0.3333, 0.8333, 0.4028], ["Si", 0.1667, 1.0, 0.4028], ["Si", 0.3333, 0.3333, 0.4028], ["Si", 0.5, 0.6667, 0.4028], ["Si", 0.5, 0.1667, 0.4028], ["Si", 0.6667, 0.5, 0.4028], ["Si", 0.8333, 0.8333, 0.4028], ["Si", 0.6667, 1.0, 0.4028], ["Si", 0.8333, 0.3333, 0.4028], ["Si", 0.0, 0.6667, 0.4028], ["Si", 0.0, 0.1667, 0.4028], ["C", 0.1667, 0.6667, 0.3914], ["C", 0.3333, 0.0, 0.3914], ["C", 0.1667, 0.1667, 0.3914], ["C", 0.3333, 0.5, 0.3914], ["C", 0.5, 0.8333, 0.3914], ["C", 0.5, 0.3333, 0.3914], ["C", 0.6667, 0.6667, 0.3914], ["C", 0.8333, 0.0, 0.3914], ["C", 0.6667, 0.1667, 0.3914], ["C", 0.8333, 0.5, 0.3914], ["C", 0.0, 0.8333, 0.3914], ["C", 0.0, 0.3333, 0.3914], ["Si", 0.1667, 0.6667, 0.3574], ["Si", 0.3333, 0.0, 0.3574], ["Si", 0.1667, 0.1667, 0.3574], ["Si", 0.3333, 0.5, 0.3574], ["Si", 0.5, 0.8333, 0.3574], ["Si", 0.5, 0.3333, 0.3574], ["Si", 0.6667, 0.6667, 0.3574], ["Si", 0.8333, 0.0, 0.3574], ["Si", 0.6667, 0.1667, 0.3574], ["Si", 0.8333, 0.5, 0.3574], ["Si", 0.0, 0.8333, 0.3574], ["Si", 0.0, 0.3333, 0.3574], ["C", 1.0, 0.5, 0.3462], ["C", 0.1667, 0.8333, 0.3462], ["C", 0.0, 0.0, 0.3462], ["C", 0.1667, 0.3333, 0.3462], ["C", 0.3333, 0.6667, 0.3462], ["C", 0.3333, 0.1667, 0.3462], ["C", 0.5, 0.5, 0.3462], ["C", 0.6667, 0.8333, 0.3462], ["C", 0.5, 1.0, 0.3462], ["C", 0.6667, 0.3333, 0.3462], ["C", 0.8333, 0.6667, 0.3462], ["C", 0.8333, 0.1667, 0.3462], ["Si", 1.0, 0.5, 0.3121], ["Si", 0.1667, 0.8333, 0.3121], ["Si", 0.0, 0.0, 0.3121], ["Si", 0.1667, 0.3333, 0.3121], ["Si", 0.3333, 0.6667, 0.3121], ["Si", 0.3333, 0.1667, 0.3121], ["Si", 0.5, 0.5, 0.3121], ["Si", 0.6667, 0.8333, 0.3121], ["Si", 0.5, 1.0, 0.3121], ["Si", 0.6667, 0.3333, 0.3121], ["Si", 0.8333, 0.6667, 0.3121], ["Si", 0.8333, 0.1667, 0.3121], ["C", 0.1667, 0.6667, 0.3007], ["C", 0.3333, 0.0, 0.3007], ["C", 0.1667, 0.1667, 0.3007], ["C", 0.3333, 0.5, 0.3007], ["C", 0.5, 0.8333, 0.3007], ["C", 0.5, 0.3333, 0.3007], ["C", 0.6667, 0.6667, 0.3007], ["C", 0.8333, 0.0, 0.3007], ["C", 0.6667, 0.1667, 0.3007], ["C", 0.8333, 0.5, 0.3007], ["C", 0.0, 0.8333, 0.3007], ["C", 0.0, 0.3333, 0.3007], ["H", 0.1667, 0.6667, 0.2815], ["H", 0.3333, 0.0, 0.2815], ["H", 0.1667, 0.1667, 0.2815], ["H", 0.3333, 0.5, 0.2815], ["H", 0.5, 0.8333, 0.2815], ["H", 0.5, 0.3333, 0.2815], ["H", 0.6667, 0.6667, 0.2815], ["H", 0.8333, 0.0, 0.2815], ["H", 0.6667, 0.1667, 0.2815], ["H", 0.8333, 0.5, 0.2815], ["H", 0.0, 0.8333, 0.2815], ["H", 0.0, 0.3333, 0.2815], ["Si", 0.9987, 0.5013, 0.9979], ["Si", 0.1742, 0.8388, 0.9983], ["Si", 0.9942, 0.9934, 0.9974], ["Si", 0.1704, 0.3402, 0.9989], ["Si", 0.3339, 0.6691, 0.0062], ["Si", 0.3306, 0.169, 0.9983], ["Si", 0.5023, 0.5014, 0.0085], ["Si", 0.6573, 0.8206, 0.9989], ["Si", 0.5067, 0.0017, 0.9989], ["Si", 0.668, 0.3308, 0.9989], ["Si", 0.8286, 0.6587, 0.9997], ["Si", 0.8371, 0.1678, 0.9982], ["C", 0.1665, 0.6675, 0.0107], ["C", 0.3384, 0.005, 0.0103], ["C", 0.1629, 0.1661, 0.0098], ["C", 0.335, 0.5023, 0.0129], ["C", 0.5003, 0.8336, 0.0119], ["C", 0.4995, 0.3324, 0.0112], ["C", 0.6689, 0.6665, 0.013], ["C", 0.8282, 0.9942, 0.0096], ["C", 0.6703, 0.1672, 0.0109], ["C", 0.8326, 0.4968, 0.0112], ["C", 0.0004, 0.8301, 0.0098], ["C", 0.0026, 0.3362, 0.0103], ["Si", 0.1658, 0.667, 0.0454], ["Si", 0.3339, 0.0013, 0.0444], ["Si", 0.1643, 0.1651, 0.0442], ["Si", 0.3325, 0.4998, 0.047], ["Si", 0.5006, 0.8346, 0.0459], ["Si", 0.5003, 0.3321, 0.0458], ["Si", 0.6685, 0.6677, 0.0465], ["Si", 0.8324, 0.999, 0.0441], ["Si", 0.668, 0.1673, 0.0446], ["Si", 0.8335, 0.4986, 0.0448], ["Si", 0.0005, 0.833, 0.0442], ["Si", 0.9993, 0.3329, 0.0444], ["C", 0.1667, 0.5, 0.0566], ["C", 0.3333, 0.8333, 0.0566], ["C", 0.1667, 1.0, 0.0566], ["C", 0.3333, 0.3333, 0.0566], ["C", 0.5, 0.6667, 0.0566], ["C", 0.5, 0.1667, 0.0566], ["C", 0.6667, 0.5, 0.0566], ["C", 0.8333, 0.8333, 0.0566], ["C", 0.6667, 1.0, 0.0566], ["C", 0.8333, 0.3333, 0.0566], ["C", 0.0, 0.6667, 0.0566], ["C", 0.0, 0.1667, 0.0566], ["Si", 0.1667, 0.5, 0.0907], ["Si", 0.3333, 0.8333, 0.0907], ["Si", 0.1667, 1.0, 0.0907], ["Si", 0.3333, 0.3333, 0.0907], ["Si", 0.5, 0.6667, 0.0907], ["Si", 0.5, 0.1667, 0.0907], ["Si", 0.6667, 0.5, 0.0907], ["Si", 0.8333, 0.8333, 0.0907], ["Si", 0.6667, 1.0, 0.0907], ["Si", 0.8333, 0.3333, 0.0907], ["Si", 0.0, 0.6667, 0.0907], ["Si", 0.0, 0.1667, 0.0907], ["C", 0.1667, 0.6667, 0.102], ["C", 0.3333, 0.0, 0.102], ["C", 0.1667, 0.1667, 0.102], ["C", 0.3333, 0.5, 0.102], ["C", 0.5, 0.8333, 0.102], ["C", 0.5, 0.3333, 0.102], ["C", 0.6667, 0.6667, 0.102], ["C", 0.8333, 0.0, 0.102], ["C", 0.6667, 0.1667, 0.102], ["C", 0.8333, 0.5, 0.102], ["C", 0.0, 0.8333, 0.102], ["C", 0.0, 0.3333, 0.102], ["Si", 0.1667, 0.6667, 0.136], ["Si", 0.3333, 0.0, 0.136], ["Si", 0.1667, 0.1667, 0.136], ["Si", 0.3333, 0.5, 0.136], ["Si", 0.5, 0.8333, 0.136], ["Si", 0.5, 0.3333, 0.136], ["Si", 0.6667, 0.6667, 0.136], ["Si", 0.8333, 0.0, 0.136], ["Si", 0.6667, 0.1667, 0.136], ["Si", 0.8333, 0.5, 0.136], ["Si", 0.0, 0.8333, 0.136], ["Si", 0.0, 0.3333, 0.136], ["C", 1.0, 0.5, 0.1472], ["C", 0.1667, 0.8333, 0.1472], ["C", 0.0, 0.0, 0.1472], ["C", 0.1667, 0.3333, 0.1472], ["C", 0.3333, 0.6667, 0.1472], ["C", 0.3333, 0.1667, 0.1472], ["C", 0.5, 0.5, 0.1472], ["C", 0.6667, 0.8333, 0.1472], ["C", 0.5, 1.0, 0.1472], ["C", 0.6667, 0.3333, 0.1472], ["C", 0.8333, 0.6667, 0.1472], ["C", 0.8333, 0.1667, 0.1472], ["Si", 1.0, 0.5, 0.1813], ["Si", 0.1667, 0.8333, 0.1813], ["Si", 0.0, 0.0, 0.1813], ["Si", 0.1667, 0.3333, 0.1813], ["Si", 0.3333, 0.6667, 0.1813], ["Si", 0.3333, 0.1667, 0.1813], ["Si", 0.5, 0.5, 0.1813], ["Si", 0.6667, 0.8333, 0.1813], ["Si", 0.5, 1.0, 0.1813], ["Si", 0.6667, 0.3333, 0.1813], ["Si", 0.8333, 0.6667, 0.1813], ["Si", 0.8333, 0.1667, 0.1813], ["C", 0.1667, 0.6667, 0.1927], ["C", 0.3333, 0.0, 0.1927], ["C", 0.1667, 0.1667, 0.1927], ["C", 0.3333, 0.5, 0.1927], ["C", 0.5, 0.8333, 0.1927], ["C", 0.5, 0.3333, 0.1927], ["C", 0.6667, 0.6667, 0.1927], ["C", 0.8333, 0.0, 0.1927], ["C", 0.6667, 0.1667, 0.1927], ["C", 0.8333, 0.5, 0.1927], ["C", 0.0, 0.8333, 0.1927], ["C", 0.0, 0.3333, 0.1927], ["H", 0.1667, 0.6667, 0.212], ["H", 0.3333, 0.0, 0.212], ["H", 0.1667, 0.1667, 0.212], ["H", 0.3333, 0.5, 0.212], ["H", 0.5, 0.8333, 0.212], ["H", 0.5, 0.3333, 0.212], ["H", 0.6667, 0.6667, 0.212], ["H", 0.8333, 0.0, 0.212], ["H", 0.6667, 0.1667, 0.212], ["H", 0.8333, 0.5, 0.212], ["H", 0.0, 0.8333, 0.212], ["H", 0.0, 0.3333, 0.212], ["Ba", 0.1281, 0.1994, 0.9415], ["O", 0.4846, 0.9951, 0.5235], ["Ba", 0.8333, 0.352, 0.9388], ["Ba", 0.4692, 0.2276, 0.5543], ["Ba", 0.677, 0.0412, 0.5567], ["O", 0.9994, 0.5208, 0.9693], ["Ba", 0.2098, 0.3437, 0.7247], ["Sc", 0.7713, 0.3354, 0.836], ["O", 0.0655, 0.4332, 0.641], ["Ba", 0.5998, 0.0227, 0.6516], ["O", 0.7305, 0.3057, 0.7274], ["O", 0.8404, 0.3586, 0.8704], ["Ba", 0.5119, 0.228, 0.8856], ["O", 0.2987, 0.1474, 0.5222], ["Ba", 0.5065, 0.7128, 0.6942], ["O", 0.6894, 0.8522, 0.5244], ["O", 0.423, 0.7011, 0.6473], ["Ba", 0.0623, 0.09, 0.5421], ["O", 0.9473, 0.6436, 0.6972], ["O", 0.7402, 0.7807, 0.6397], ["O", 0.7727, 0.8342, 0.7185], ["Ba", 0.7136, 0.9661, 0.9416], ["Sc", 0.5452, 0.6618, 0.6249], ["Ba", 0.8828, 0.3798, 0.7659], ["O", 0.8219, 0.0544, 0.8569], ["O", 0.0338, 0.2487, 0.7612], ["O", 0.2242, 0.5638, 0.7038], ["Ba", 0.1569, 0.7545, 0.7248], ["Ba", 0.3194, 0.7799, 0.6039], ["O", 0.677, 0.3342, 0.5245], ["O", 0.155, 0.8284, 0.523], ["O", 0.4031, 0.9733, 0.5713], ["Ba", 0.6488, 0.9921, 0.8264], ["O", 0.5452, 0.9749, 0.6961], ["O", 0.8466, 0.2567, 0.5843], ["O", 0.8483, 0.6696, 0.5236], ["O", 0.5808, 0.1615, 0.8417], ["Ba", 0.0509, 0.0447, 0.8815], ["O", 0.2131, 0.3878, 0.9713], ["O", 0.6514, 0.3237, 0.97], ["O", 0.526, 0.9902, 0.9704], ["O", 0.19, 0.6573, 0.5659], ["Ba", 0.7111, 0.549, 0.6639], ["Ba", 0.3012, 0.4958, 0.5569], ["Ba", 0.6785, 0.6673, 0.5552], ["Ba", 0.9995, 0.9696, 0.6807], ["O", 0.9348, 0.1626, 0.9082], ["O", 0.665, 0.4477, 0.9142], ["O", 0.6879, 0.2965, 0.6582], ["Ba", 0.7518, 0.0682, 0.7245], ["Ba", 0.805, 0.5895, 0.8785], ["Ba", 0.4778, 0.1851, 0.7013], ["Sc", 0.801, 0.166, 0.8845], ["Ba", 0.9215, 0.385, 0.6856], ["Ba", 0.7453, 0.5781, 0.728], ["Ba", 0.9542, 0.7323, 0.8032], ["O", 0.3333, 0.6789, 0.5232], ["O", 0.8502, 0.1755, 0.9691], ["O", 0.359, 0.9659, 0.639], ["O", 0.9845, 0.9805, 0.9681], ["O", 0.9712, 0.6625, 0.7605], ["O", 0.501, 0.4548, 0.7008], ["O", 0.936, 0.9465, 0.7936], ["Ba", 0.9444, 0.83, 0.6111], ["O", 0.8276, 0.6014, 0.5832], ["Ba", 0.8414, 0.43, 0.6167], ["O", 0.134, 0.1348, 0.6423], ["O", 0.6276, 0.0985, 0.9064], ["O", 0.1579, 0.3317, 0.5228], ["O", 0.7914, 0.6374, 0.9714], ["O", 0.7951, 0.5267, 0.8289], ["O", 0.6169, 0.7694, 0.9713], ["Ba", 0.0314, 0.1919, 0.8053], ["O", 0.8537, 0.1705, 0.5234], ["O", 0.5172, 0.7076, 0.5908], ["O", 0.8326, 0.2497, 0.8084], ["Ba", 0.9838, 0.7621, 0.9431], ["O", 0.1946, 0.848, 0.9695], ["Ba", 0.9933, 0.9741, 0.7478], ["Ba", 0.387, 0.0395, 0.941], ["Ba", 0.5466, 0.4733, 0.9512], ["O", 0.1951, 0.0171, 0.716], ["O", 0.481, 0.4571, 0.6339], ["Ba", 0.2588, 0.4005, 0.6617], ["Sc", 0.3052, 0.828, 0.5439], ["O", 0.9898, 0.1868, 0.7003], ["O", 0.4923, 0.4914, 0.5252], ["O", 0.211, 0.2187, 0.5775], ["O", 0.957, 0.8105, 0.8981], ["O", 0.2782, 0.1479, 0.9073], ["Ba", 0.0401, 0.2441, 0.6091], ["Ba", 0.1868, 0.7209, 0.6612], ["O", 0.3392, 0.1909, 0.9694], ["Ba", 0.9252, 0.5067, 0.5503], ["Ba", 0.3574, 0.1814, 0.621], ["O", 0.9818, 0.6849, 0.6366]]}, "definitions": "The barrier for holes is the channel's valence edge less the insulator's, and that for electrons is the insulator's conduction edge less the channel's. By our own rule, the glass's valence edge passes over one filled level for every 20 anions, which in oxides usually puts it 0.2 to 0.7 eV under the highest, and with nitrogen can put it further. Its conduction edge passes over up to as many empty levels that are spread over fewer than ten atoms.", "run_times": ["r²SCAN and HSE06 on the channel's crystal (8 atoms): 8 s on 16 vCPUs (Intel Xeon).", "melt, quench and vibrations of the glass with PET-MAD, 6 runs (90 atoms): 1,716 to 1,867 s each on 4 vCPUs (AMD EPYC).", "r²SCAN relaxation of the glass in the DFT code, 6 runs (90 atoms): 319 to 1,133 s each on 16 vCPUs (AMD EPYC, Intel Xeon).", "levels of the glass in the DFT code, once with HSE06 and twice with dielectric-dependent PBE0, 6 runs (90 atoms): 397 to 1,389 s each on 16 vCPUs (AMD EPYC, Intel Xeon).", "melt and quench of the insulator on the channel with PET-MAD, 10 runs (264 atoms): 833 to 2,689 s each on 16 vCPUs (AMD EPYC, Intel Xeon).", "r²SCAN relaxation of the stack in the DFT code, 10 runs (360 atoms): 315 to 675 s each on 16 vCPUs (AMD EPYC, Intel Xeon)."]}